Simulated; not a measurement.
{"formula": "IrAsS4", "space_group": "C2/m", "property": "Seebeck coefficient against doping and temperature", "of": {"carriers": "holes"}, "method": {"name": "Boltzmann equation at a constant relaxation time, on HSE06's bands with spin–orbit coupling, as our own script fitted them to its levels and r²SCAN's", "program": "The DFT code and BoltzTraP2 26.3.1", "known_error": "In our tests on 16 doped crystals with gaps under 1 eV in r²SCAN, it missed 66 measured coefficients by 20 μV/K in the median, and nine in ten by under 70."}, "notes": ["BoltzTraP2 interpolated the bands from 600 k-points that symmetry leaves distinct, and misses further points near the edges by about 1 meV.", "Each mass is that of one parabolic band with as many holes and the same conductivity or Seebeck coefficient. Those are of the holes alone, and count the undoped crystal's own among them.", "The values without an axis are for grains of all orientations side by side. In so low a symmetry the axes are the conductivity's principal ones, which are found anew at each doping and temperature.", "While one sign of carrier conducts, the coefficient depends on how the relaxation time changes with energy, and not on its length. The second set of values has scattering in proportion to the density of states, which in doped crystals missed measurements by more, nearly always falling short, and sometimes had the wrong sign.", "Doping only moves the Fermi level in the static crystal's bands, which is crude at 10²¹ per cm³. Phonon drag and polarons are left out, and whether the crystal can be so doped or so heated isn't calculated."], "caution": "Some of these results are doubtful; see the notes after them.", "structure": {"cell": {"a": 12.405, "b": 3.495, "c": 5.981, "beta": 117.17}, "sites": [["Ir", "2a", 0, 0, 0], ["As", "2d", 0, 0.5, 0.5], ["S", "4i", 0.1213, 0, 0.7916], ["S", "4i", 0.3877, 0, 0.7281]], "relaxed_in": "r²SCAN+rVV10", "starting_structure": "a calculated one from the Alexandria database"}, "values": {"net_doping_per_cm3": [1e+18, 1e+19, 1e+20, 1e+21], "seebeck_coefficient_microvolt_per_K": {"300 K": [589, 396, 235, 119], "600 K": [744, 547, 353, 174], "900 K": [369, 589, 399, 206]}, "seebeck_coefficient_with_scattering_by_density_of_states_microvolt_per_K": {"300 K": [457, 262, 91, 35], "600 K": [598, 408, 220, 90], "900 K": [-482, 359, 302, 141]}, "seebeck_coefficient_by_axis_microvolt_per_K": {"best conducting": {"300 K": [557, 364, 200, 139], "600 K": [782, 585, 387, 193], "900 K": [381, 610, 419, 221]}, "second": {"300 K": [671, 476, 300, 98], "600 K": [712, 514, 322, 153], "900 K": [309, 567, 376, 189]}, "third": {"300 K": [566, 372, 210, 104], "600 K": [721, 524, 331, 159], "900 K": [440, 571, 384, 194]}}, "conductivity_over_relaxation_time_1e18_per_ohm_m_s": {"300 K": [0.042, 0.41, 3.9, 31], "600 K": [0.031, 0.31, 3.1, 27], "900 K": [0.041, 0.26, 2.6, 24]}, "conductivity_over_relaxation_time_by_axis_1e18_per_ohm_m_s": {"best conducting": {"300 K": [0.062, 0.61, 5.3, 44], "600 K": [0.04, 0.4, 4.1, 41], "900 K": [0.061, 0.39, 3.8, 38]}, "second": {"300 K": [0.033, 0.34, 3.8, 32], "600 K": [0.034, 0.34, 3.3, 26], "900 K": [0.04, 0.25, 2.5, 21]}, "third": {"300 K": [0.031, 0.3, 2.7, 18], "600 K": [0.019, 0.19, 1.8, 15], "900 K": [0.023, 0.14, 1.4, 12]}}, "undoped_seebeck_coefficient_microvolt_per_K": {"600 K": -350, "900 K": -241}, "undoped_seebeck_coefficient_with_scattering_by_density_of_states_microvolt_per_K": {"600 K": -760, "900 K": -503}, "undoped_seebeck_coefficient_by_axis_microvolt_per_K": {"best conducting": {"600 K": -390, "900 K": -240}, "second": {"600 K": -466, "900 K": -342}, "third": {"600 K": 105, "900 K": 45}}, "undoped_conductivity_over_relaxation_time_1e18_per_ohm_m_s": {"600 K": 0.0011, "900 K": 0.043}, "undoped_conductivity_over_relaxation_time_by_axis_1e18_per_ohm_m_s": {"best conducting": {"600 K": 0.0016, "900 K": 0.065}, "second": {"600 K": 0.0013, "900 K": 0.049}, "third": {"600 K": 0.00048, "900 K": 0.017}}, "undoped_carriers_of_each_sign_per_cm3": {"600 K": 9100000000000000.0, "900 K": 4e+17}, "fermi_level_below_the_valence_band_top_eV": {"300 K": [-0.1, -0.03, 0.03, 0.13], "600 K": [-0.29, -0.17, -0.05, 0.1], "900 K": [-0.49, -0.33, -0.15, 0.05]}, "conductivity_mass_in_electron_masses": {"300 K": [0.67, 0.68, 0.72, 0.9], "600 K": [0.91, 0.91, 0.92, 1.0], "900 K": [1.1, 1.1, 1.1, 1.2]}, "seebeck_mass_in_electron_masses": {"300 K": [2.1, 2.2, 2.8, 4.4], "600 K": [3.5, 3.5, 3.6, 3.8], "900 K": [3.4, 3.4, 3.4, 3.4]}, "highest_power_factor_over_relaxation_time_1e10_W_per_m_K2_s": {"300 K": 44, "600 K": 83, "900 K": 100}, "doping_at_that_power_factor_per_cm3": {"300 K": 9e+20, "600 K": 1e+21, "900 K": 1e+21}, "seebeck_coefficient_at_that_power_factor_microvolt_per_K": {"300 K": 125, "600 K": 174, "900 K": 206}, "gap_of_these_bands_eV": 0.91}, "ground_state": {"method": "r²SCAN+rVV10", "program": "dft", "energy_above_hull_meV_per_atom": 9, "magnetic_order": "none"}, "notes_on_the_results": {"notes": ["The bands are r²SCAN's, corrected by a fit to HSE06's own levels at 65 k-points. Near the edges the fit misses a point that is left out of it by about 6 meV, on average.", "The bands have a gap of 0.91 eV, against a gap of 0.37 eV in r²SCAN with spin–orbit coupling.", "Within 0.3 eV of their top, the valence bands have maxima at a point near k = (0.99, 0.31, −0.5) (2 valleys), at the zone-boundary point k = (1, 0, 0) (one valley, 0.05 eV lower), at a point near k = (0.27, 0.21, 0.32) (2 valleys, 0.09 eV lower), at a point near k = (0, 0.13, 0) (2 valleys, 0.09 eV lower) and further off at other points. Here k is in the reciprocal axes of the conventional cell. Valleys with a barrier of under 15 meV between them count as one.", "The undoped crystal's own electrons and holes change the coefficient by 10 μV/K or more up to 10¹⁸ per cm³ at 900 K, and the second set's often at heavier doping and lower temperature too. Those values hang on the gap, and on giving electrons and holes the same relaxation time.", "The undoped values hang on the gap, and the coefficient above all on the assumption that electrons and holes have the same relaxation time. At 600 K they hold only for a perfect crystal, since a real one's defects can outnumber so few carriers. At 300 K the gap is too wide for the sums to give them.", "The highest power factor is sought among the dopings of 10¹⁷ to 10²¹ per cm³ that give the coefficient the carriers' own sign, and leave the Fermi level within 0.5 eV of the gap. At 600 and 900 K it is still rising at one of those limits.", "The remaining notes are on the crystal's structure and ground state.", "In r²SCAN+rVV10, a gap as narrow as this crystal's is often half the real one, or less."]}, "run_times": {"this_property": ["r²SCAN single point, 2 runs (6 atoms): 5 s (80 k-points) and 8 s (384 k-points) on 4 vCPUs (AMD EPYC).", "r²SCAN single point with band energies (6 atoms, 192 k-points, bands at 282 k-points): 11 s on 16 vCPUs (AMD EPYC).", "r²SCAN single point with band energies, 2 runs (6 atoms, 192 k-points): 6 s (bands at 11 k-points) and 8 s (bands at 29 k-points) on 4 vCPUs (AMD EPYC).", "r²SCAN+SOC single point with band energies, 8 runs (6 atoms, 160 k-points): from 5 s (bands at 53 k-points) to 25 s (bands at 129 k-points) on 16 vCPUs, summing to 2.0 min.", "Gaussian-process model of a hybrid's correction to the bands, 3 runs: 2 to 3 s each on 4 vCPUs (AMD EPYC), summing to 7 s.", "HSE06+SOC single point with band energies, 2 runs (6 atoms, 72 k-points, light settings): 35 s (bands at 22 k-points) and 43 s (bands at 18 k-points) on 16 vCPUs (AMD EPYC).", "BoltzTraP2, band interpolation and Boltzmann transport (6 atoms, 5 bands, 600 irreducible k-points): 12 s on 4 vCPUs (AMD EPYC).", "BoltzTraP2, band interpolation and search for valleys (6 atoms, 5 bands, 600 irreducible k-points): 8 s on 4 vCPUs (AMD EPYC).", "Together these used 59 vCPU-minutes."]}}